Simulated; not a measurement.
{"formula": "LuBi3O6", "space_group": "R-3", "property": "point defect", "of": {"defect": "Sn on Bi's site"}, "method": {"name": "HSE06 supercell at one k-point, with the atoms held where r²SCAN left them after a search in PBEsol, and corrected for its size", "program": "VASP 6.6.1, with our DFT code for the band gap and the permittivities, and pydefect 0.10.1 for the correction", "known_error": "Twenty donors' levels were 0.13 eV from measured ones on average, but the eight deeper than 0.1 eV were 0.3 off and the worst 1.2."}, "notes": ["Charges from +1 to −1 were calculated, in a supercell of 60 atoms whose images lie 10.3 Å apart. There, at one mean-value k-point, away from Γ, VASP relaxed nine defect structures with PBEsol, and then, with r²SCAN, the best at each charge that the defect held. A relaxation stops, often at its first step in the second functional, once it is predicted to gain under 4 meV more in the first or 8 meV in the second, and that gain is counted. One that runs out of steps may have up to 50 meV left. The size correction (after Kumagai and Oba) uses a static permittivity of 19 to 41 by axis.", "Only the nearest neighbours are listed, so longer bonds may be left out.", "In such a compound of Bi, HSE06's gap may be too wide as well as too narrow, and the levels' depths err with it.", "The remaining notes are on the crystal's structure and ground state.", "With spin–orbit coupling a gap in r²SCAN is usually too narrow, so it needn't be nearer the real one than the gap without."], "structure": {"cell": {"a": 10.336, "c": 10.951}, "sites": [["Lu", "3a", 0, 0, 0], ["Lu", "3b", 0, 0, 0.5], ["Bi", "18f", 0.0494, 0.257, 0.2058], ["O", "18f", 0.021, 0.1737, 0.869], ["O", "18f", 0.0526, 0.202, 0.3921]], "relaxed_in": "r²SCAN", "starting_structure": "a calculated one from the Materials Project"}, "values": {"host_band_gap_eV": 3.45, "stable_charges": [1, -1], "transition_levels": [{"charges": "+1/-1", "above_valence_band_eV": 2.44, "below_conduction_band_eV": 1.02}]}, "ground_state": {"method": "r²SCAN", "program": "our DFT code", "energy_above_hull_meV_per_atom": 67, "magnetic_order": "none"}, "notes_on_the_results": {"notes": ["VASP then ran HSE06 on four of the defect's structures and on the perfect cell, with the atoms held. Those are the states that were stable in r²SCAN or might become so, and the hybrid hasn't tested any other charge. The valence-band top is the perfect cell's highest level, moved by r²SCAN's step from its k-point to the true top, and the gap of 3.5 eV is HSE06's by our DFT code. These values leave out spin–orbit coupling, which narrows the ground state's gap by 0.25 eV.", "As the Fermi level rises through the gap, the defect's charge goes from +1 to −1. (+1/−1) lies 2.44 eV above the valence-band top and 1.02 eV below the conduction-band bottom. It takes more than one electron at once (negative U), and there the charge 0 lies 0.46 eV higher.", "Counting from the valence-band top, the study from r²SCAN's energies, in the same gap, has (+1/−1) at 2.38 eV.", "At a charge of −1, it has 3 O at 2.07 to 2.22 Å, where Bi had 4 O at 2.12 to 2.43 Å (of which 1 O is now 3.25 Å away), and one O atom has moved 0.7 Å away from the defect's site. At a charge of +1, it has 6 O at 2.02 to 2.20 Å, where Bi had 4 O at 2.12 to 2.43 Å, and lies 0.3 Å off the site, and 3 O atoms have moved 0.7 to 0.8 Å off their sites.", "The remaining notes are on the crystal's structure and ground state.", "Without spin–orbit coupling, a wide gap in r²SCAN of an oxide of Bi is typically within about 10% of the measured edge of absorption."]}, "run_times": {"this_property": ["Our DFT code, r²SCAN single point (20 atoms, 54 k-points): 15 s on 4 vCPUs (AMD EPYC).", "Our DFT code, HSE06 single point with band energies (20 atoms, 54 k-points, bands at 1 k-point): 2.3 min on 16 vCPUs (AMD EPYC).", "Our DFT code, r²SCAN single point with band energies (20 atoms, 54 k-points, bands at 4 k-points): 6 s on 4 vCPUs (AMD EPYC 9R45).", "Our DFT code, r²SCAN DFPT Γ-point phonons, permittivity and Born charges with their ground state (20 atoms, 54 k-points, further k-points of its own for the field's response): 3.7 min on 4 vCPUs (Intel Xeon 6975P-C).", "pydefect, finite-size charge corrections, 18 runs: 2 to 3 s each on 4 vCPUs, summing to 42 s.", "Its runs, timed or not, include those on the perfect crystal, and the semilocal search for the defect's structures."]}}